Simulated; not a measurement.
{"formula": "La3CoWO6S3", "space_group": "P6_3/m", "property": "refractive index and optical absorption", "method": {"name": "r²SCAN by independent particles, moved to HSE06's gap, without excitons, local fields, phonons or spin–orbit coupling", "program": "dft", "known_error": "In our tests on 54 crystals with direct gaps over 1.2 eV, it missed the refractive index measured below the gap by 3% on average, while Abbe numbers were about a quarter too high, and absorption near the edge was often only half the measured."}, "notes": ["If p, d or f levels of W form a band edge, spin–orbit coupling mixes them, which can brighten a weak or forbidden transition, though not one that parity forbids, and can shrink the spread between polarisations. r²SCAN misplaces the f levels of La, so the transitions from or to them are unreliable.", "The onsets share the error of HSE06's gap. In our tests on eight compounds of Cr, Fe, Co or Ni without moments, HSE06's gap was always wider than the measured one, by 0.5 to 2.3 eV, about as much as it lay above plain r²SCAN's.", "Coordinates of k are in the reciprocal axes of the conventional cell.", "The remaining notes are on the crystal's structure and ground state.", "The gap in r²SCAN is typically 20 to 30% too narrow, by our tests."], "caution": "Some of these results are doubtful; see the notes after them.", "values": {"refractive_index_at_long_wavelengths": 2.61, "electronic_permittivity": 6.83, "refractive_index_at_589_nm": 3.46, "refractive_index_at_589_nm_by_polarisation": {"across c": 3.58, "along c": 3.2}, "birefringence_at_long_wavelengths": 0.16, "birefringence_at_589_nm": 0.381, "abbe_number": null, "onset_of_direct_absorption_at_1_per_μm_eV": 2.06, "onset_above_band_gap_eV": 0.09, "onset_of_direct_absorption_at_10_per_μm_eV": 2.15, "direct_absorption_at_589_nm_per_μm": 4.2, "efficiency_of_an_ideal_solar_cell_0.5_μm_thick_by_direct_absorption_percent": 20.5}, "structure": {"cell": {"a": 9.385, "c": 5.539}, "sites": [["La", "6h", 0.4055, 0.09, 0.25], ["Co", "2b", 0, 0, 0], ["W", "2c", "1/3", "2/3", 0.25], ["O", "12i", 0.1626, 0.5265, 0.0259], ["S", "6h", 0.0441, 0.8318, 0.25]], "relaxed_in": "r²SCAN", "starting_structure": "a calculated one from the Alexandria database"}, "ground_state": {"method": "r²SCAN", "program": "dft", "energy_above_hull_meV_per_atom": 0, "magnetic_order": "none"}, "notes_on_the_results": {"notes": ["Every transition is moved up by 0.68 eV, which makes the least direct gap 2.03 eV, as in HSE06. The band gap in HSE06 is 1.97 eV, and without phonons nothing is absorbed between the two.", "The transition across r²SCAN's least direct gap, at a point near k = (0.49, 0, 0.22), is forbidden or nearly so: its Kane energy 2|p|²/m is under 0.01 eV. No transition at that point up to 3.0 eV higher has a mean Kane energy of 1 eV.", "Some polarisation reaches 1 per μm at 2.06 eV, and at 2.17 eV all of them do, a spread of 0.12 eV. By axis, it is first reached at 2.06 eV across c and 2.17 eV along c.", "Up to 9 eV, the mean ε₂, smoothed by 0.1 eV, has 5 peaks, of which the lowest in energy and the most prominent are 3.7 at 2.2 eV, 4.3 at 2.7 eV, 3.7 at 3.6 eV and 7.6 at 6.4 eV.", "Light of 589 nm lies above the direct gap, so the index there is the real part of a complex one, which we haven't tested and which can change fast with the wavelength. The mean index rises by 0.3952 from 656 to 486 nm, for an Abbe number of 6.3, which doesn't count, since the crystal absorbs at or near those wavelengths.", "Sunlight (AM1.5G) offers 15.2 mA/cm² above the band gap of 1.97 eV, of which a film 500 nm thick on a mirror, with no reflection at its front, absorbs 13.3 by direct transitions. With only the radiative loss of a perfect absorber with that gap, a film's efficiency would be 20.5%.", "If this gap lies between the filled and the empty d levels of Co, HSE06 may overstate it, since in pyrite it sets such levels over 1 eV farther apart than GW does (Zhang and Jiang, 2021, Front. Chem. 9, 747972). The onsets would then be too high, and the index too low."]}, "run_times": {"this_property": ["HSE06 single point with band energies (28 atoms, 45 k-points, bands at 7 k-points): 82 s on 16 vCPUs (AMD EPYC).", "r²SCAN single point with independent-particle optics (28 atoms, 45 k-points, 298 bands, k·p interpolation between the k-points): 2.9 min on 4 vCPUs (AMD EPYC).", "r²SCAN single point with independent-particle optics (28 atoms, 45 k-points, 1 k-point for the optics, 129 empty bands): 39 s on 4 vCPUs (AMD EPYC).", "Together these used 36 vCPU-minutes."]}}